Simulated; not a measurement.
{"film": "amorphous Ta₃N₅", "gas": "O₂", "method": "Plane-wave PAW DFT in VASP 6.6.1, at Γ, in fixed periodic cells with one neutral molecule or atom of the gas. The learned potential PET-MAD-S 1.6, with D3, proposed the sites and paths, and chose the optimiser's steps. It knows no spin, so it was shown N₂ in place of O₂. The search can therefore miss places where O₂ takes an electron from the film or reacts with it. Any structure here was then relaxed on r²SCAN+rVV10's own forces, with a cutoff of 400 eV and VASP's standard PAW datasets for most non-metals. Those settings also gave the vibrations, and leave multiple bonds such as N₂'s about 1% too long. Energies are single points at those structures, with more accurate datasets and a cutoff of 600 eV, in r²SCAN+rVV10, rev-vdW-DF2, PBE0-D3(BJ) and r²SCAN. The last lacks long-range dispersion, and any of them may prefer another site or path than the first's. O₂ is held in its triplet. Energies have no zero-point or thermal term, unless they say so.", "cells": "The film is modelled by 5 periodic cells, with no surface, which were chosen from 8 for a low energy and a wide gap. They were quenched from the melt, with springs to keep hot anions from pairing: 3 by the learned potential NEP89, under 1 GPa, at a median of about 40 K/ps and 2 by the learned potential PET-MAD-S 1.6 at a median of about 300 K/ps. The learned potential PET-MAD-S 1.6 then annealed each briefly and kept whichever of 230 or more local disturbances lowered it, and r²SCAN+rVV10 relaxed it to zero stress. This case tried 5 of them, with their atoms relaxed again in VASP.", "check_against_measurements": "This case has no verdict of its own. r²SCAN+rVV10's medians, with zero-point energy, were compared with measurements by marks that were set beforehand. Plain, melt-quenched amorphous SiO₂ passes, against silica glass. For He, Ne, H₂, O₂, Ar and N₂ the barriers to diffusion are off by 0.11 eV (14%) on average, and the permeabilities, at 200 to 1,000 °C, by a factor of 5. With Kr too, the permeabilities' activation energies are off by 0.16 eV (19%). Ar's barriers are too high, and O₂'s and N₂'s too low. SiO₂ of ordinary density that was built by bond switching is too open: its permeabilities are about 30 times too high, and their activation energies just miss their mark of 25%. A looser set of four barriers to diffusion, whose real films may differ from these cells, is off by 44%, and misses its mark of 35%. He's in amorphous ZrSiO₄ is within 1%, and water's is too low by under 10% in SiO₂ and by about a quarter in porous SiCOH, but H₂'s in hydrogenated carbon is six times too high. Against membranes that probably have pores or defects, with no mark, the activation energies of He and H₂ in SiC:H are six to eight times too high, and in the most methylated SiCOH, He's is about 20% too high and CO₂'s a third of the measured one. So a deposited film may pass a gas far more easily than these cells do.", "known_errors": "These are of the barrier to permeation in r²SCAN+rVV10, with percentages of the values' mean size. A case's cells scatter by 0.42 eV (37%) on average, as a standard deviation, so a median of five is itself rough. In cells of 22 films, nearly all of light elements, eight k-points or single points in a second code (our DFT code) each moved it by under 0.01 eV (under 1%) on average. Relaxing at the final settings moved it by 0.02 eV (1%), mostly through one cell that fell by a fifth. In the learned potential, eight copies of the cell with one molecule lowered it by 0.04 eV (3%) on average, and by up to 0.12 eV, in the 20 that converged. A harder search from another seed gave the same value, to 0.03 eV, in 24 of 28 cells, a lower one in two, a higher one in one, and no path in one. ", "film_alone": {"atoms_in_a_cell": {"N": 70, "Ta": 42}, "density_g_per_cm3": 10.25, "median_gap_at_Γ_eV": {"r²SCAN+rVV10": 1.62, "rev-vdW-DF2": 1.36, "PBE0-D3(BJ)": 3.0, "r²SCAN": 1.63}}, "definitions": "A cell's path is the lowest that was found on which the gas can go on without end, in any one direction, through the periodic film. A window is a narrow place between two voids, and a top is a maximum of the energy along a path. The barrier to permeation is the highest top's energy minus the free gas's, and is negative where the whole path lies below that. The barrier to diffusion is that top's energy minus the cell's lowest site's, for a gas that has come to equilibrium among the sites. The gas has to stay whole, with no new covalent bond, though it may bind to a metal's ion, and H₂O, NH₃, HF and H₂ to any cation. Nothing here includes pinholes, cracks, grain boundaries, pores wider than a cell or transport after a reaction, any of which can carry far more in a real film.", "cells_with_a_value": 0, "doubts": ["Some of these results are doubtful; see the notes after them."], "notes_on_the_results": {"doubts": ["The gas broke up or bonded to the film in r²SCAN+rVV10's runs at 3 of 10 sites and tops. Those runs are left out. Many starts force it into tight places, so that share isn't a likelihood. Such a reaction could hold it more tightly, or carry it through in another form. A path also has to go round any hop in which it reacts, which can make the barrier far higher.", "There is no value in cells 1, 2, 3, 4 and 5. The learned potential found no endless path on which the gas that it was shown stays whole, so DFT had none to try."]}, "run_times": ["r²SCAN+rVV10 relaxation and vibrations of the free gas, in VASP (2 atoms): 442 s on 16 vCPUs (AMD EPYC).", "single points in r²SCAN+rVV10, then rev-vdW-DF2, then r²SCAN, then PBE0-D3(BJ), in VASP, 11 runs (2 to 114 atoms): 340 to 24,279 s each on 16 vCPUs (AMD EPYC, Intel Xeon).", "r²SCAN+rVV10 relaxation of the film alone, in VASP, 8 runs (112 atoms): 568 to 14,136 s each on 16 vCPUs (AMD EPYC, Intel Xeon).", "the search for sites and paths with the learned potential PET-MAD-S 1.6, 5 runs (114 atoms): 947 to 3,515 s each on 16 vCPUs (AMD EPYC, Intel Xeon).", "r²SCAN+rVV10 relaxation of the gas at a site, in VASP, 10 runs (114 atoms): 1,507 to 6,941 s each on 16 vCPUs (AMD EPYC, Intel Xeon).", "single points in r²SCAN+rVV10, in VASP, 5 runs (112 atoms): 797 to 1,909 s each on 16 vCPUs (AMD EPYC, Intel Xeon).", "r²SCAN+rVV10 vibrations of the gas in the held film, in VASP, 5 runs (114 atoms): 3,024 to 3,746 s each on 16 vCPUs (AMD EPYC, Intel Xeon)."]}